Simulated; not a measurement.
{"formula": "Al2SiO5", "space_group": "P-1", "property": "point defect", "of": {"defect": "interstitial Si"}, "method": {"name": "r²SCAN supercell at one k-point, searched from several starting structures in PBEsol, relaxed in VASP, given its energies by single points in our DFT code, corrected for its size, and set against HSE06's band edges, with VASP's changes of energy in a larger supercell of 224 atoms", "program": "VASP 6.6.1 for the supercells' structures, with our DFT code for their energies, our DFT code for the band edges and the permittivity, and pydefect 0.10.1 for the correction", "known_error": "This sort of defect wasn't checked systematically, but donors' levels deeper than 0.1 eV were 0.4 eV from measured ones on average, and anion vacancies' 0.6 eV; formation energies were 0.5 eV off for Schottky and Frenkel pairs, nearly all in halides, and a like calculation of neutral oxygen vacancies was 0.8 eV off; those tests had no larger supercell. All those tests but the oxygen vacancies' had VASP's energies for the supercells, and not our DFT code's. The cells weren't relaxed again in our DFT code, which would usually change the energies only slightly. A capture's relaxation and emission peak are more sensitive to that."}, "notes": ["Charges from +4 to −2 were calculated, in a supercell of 96 atoms whose images lie 9.6 Å apart. There, at one mean-value k-point, away from Γ, VASP relaxed 136 defect structures with PBEsol, and then, with r²SCAN, the best at each charge that the defect held. A relaxation stops, often at its first step in the second functional, once it is predicted to gain under 4 meV more in the first or 8 meV in the second, and that gain is counted. One that runs out of steps may have up to 50 meV left. The size correction (after Kumagai and Oba) uses a static permittivity of 7.7 to 8.3 by axis.", "The remaining notes are on the crystal's structure and ground state.", "The gap in r²SCAN is typically 20 to 30% too narrow, by our tests."], "caution": "Some of these results are doubtful; see the notes after them.", "values": {"host_band_gap_eV": 7.7, "stable_charges": [4, 2, 0, -2], "transition_levels": [{"charges": "+4/+2", "above_valence_band_eV": 3.91, "below_conduction_band_eV": 3.79}, {"charges": "+2/0", "above_valence_band_eV": 5.13, "below_conduction_band_eV": 2.57}, {"charges": "0/-2", "above_valence_band_eV": 6.27, "below_conduction_band_eV": 1.43}], "formation_energy_with_fermi_level_at_valence_band_top_eV": {"+4": -9.35, "+3": -5.03, "+2": -1.52, "+1": 4.22, "0": 8.74, "-1": 15.57, "-2": 21.28}, "formation_energy_with_fermi_level_in_mid_gap_eV": 6.04, "growth_for_these_energies": {"favours_the_defect": "most", "chemical_potentials_from_elements_at_0_K_eV": {"Si": 0.0}, "in_equilibrium_with": ["elemental Si"]}, "opposite_growth": {"chemical_potentials_from_elements_at_0_K_eV": {"Si": -6.91}, "in_equilibrium_with": ["O₂ gas at 1000 K and 1 bar", "solid Al₂O₃ from the Materials Project"], "adds_to_formation_energy_eV": 6.91}, "capture_of_a_carrier": {"charge_before": 3, "captures": "electron", "zero_phonon_line_eV": 4.19, "relaxation_energy_eV": 2.27, "mean_phonon_energy_meV": null, "huang_rhys_factor": null, "classical_barrier_to_nonradiative_capture_eV": null, "emission_peak_if_radiative_eV": 1.92, "emission_width_at_300_K_eV": 1.01}}, "structure": {"cell": {"a": 5.572, "b": 7.126, "c": 7.851, "alpha": 74, "beta": 89.98, "gamma": 78.88}, "sites": [["Al", "2i", 0.042, 0.3246, 0.296], ["Al", "2i", 0.1405, 0.9004, 0.3864], ["Al", "2i", 0.3357, 0.1115, 0.083], ["Al", "2i", 0.4504, 0.7028, 0.6988], ["Si", "2i", 0.2065, 0.7037, 0.065], ["Si", "2i", 0.3106, 0.2912, 0.6684], ["O", "2i", 0.0344, 0.2911, 0.0533], ["O", "2i", 0.0711, 0.2823, 0.5547], ["O", "2i", 0.1392, 0.8785, 0.6307], ["O", "2i", 0.1669, 0.8914, 0.1524], ["O", "2i", 0.2558, 0.4983, 0.2309], ["O", "2i", 0.2555, 0.501, 0.7249], ["O", "2i", 0.3192, 0.1223, 0.3151], ["O", "2i", 0.3711, 0.1094, 0.8532], ["O", "2i", 0.4352, 0.7167, 0.9354], ["O", "2i", 0.4549, 0.7249, 0.4546]], "relaxed_in": "r²SCAN", "starting_structure": "a measured one from the Crystallography Open Database"}, "ground_state": {"method": "r²SCAN", "program": "our DFT code", "energy_above_hull_meV_per_atom": 0, "magnetic_order": "none"}, "notes_on_the_results": {"notes": ["Aligned by the mean electrostatic potential, HSE06's valence-band top lies 0.93 eV below r²SCAN's, and its conduction-band bottom 0.14 eV above r²SCAN's, whose gap is 6.63 eV with the supercell's settings. Unless it is said below, a deep level stays put while those edges move, so its depth changes by that edge's shift.", "The formation energies and levels are from single points in our DFT code with r²SCAN, at the same k-point, on the structures that VASP relaxed: the perfect cell's and the defect's at charges of +4, +3, +2, +1, 0, −1 and −2. The elements' energies are our DFT code's too, as the chemical potentials are. The structures, the spins, the orbitals that decide which states count, the changes in the larger supercell and the relaxation that follows a capture are VASP's. So are r²SCAN's own gap and band edges above.", "With r²SCAN, VASP also relaxed the states that are stable or nearly so in a larger supercell, of 224 atoms whose images lie 13.2 Å apart, and corrected them likewise. That changed their energies by +0.53 eV at +4, +0.16 eV at +3, +0.07 eV at +2, −0.12 eV at +1, +0.17 eV at 0, +0.17 eV at −1 and +0.20 eV at −2. The results include those changes, while the structures, the relaxation that follows a capture and any other state's energy are the first cell's. Counting from the valence-band top, the first cell alone gave (+4/+2) at 4.15 eV; (+2/0) at 5.08 eV; (0/−2) at 6.25 eV. A still larger cell might move (+4/+2) and the formation energy by up to as much again, either way.", "The level (+4/+2) takes more than one electron at once (negative U), and there the charge +3 lies 0.41 eV higher. The level (+2/0) takes more than one electron at once (negative U), and there the charge +1 lies 0.61 eV higher. The level (0/−2) takes more than one electron at once (negative U), and there the charge −1 lies 0.56 eV higher.", "At a charge of +2, it has 4 O at 1.65 to 1.91 Å, and one Al atom has moved 1.4 Å away from it. At a charge of +4, it has 4 O at 1.60 to 1.68 Å, and 2 Al atoms have moved 1.4 to 1.6 Å away from it. At a charge of 0, it has 3 O at 1.66 to 2.01 Å. At a charge of −2, it has 2 O at 1.75 to 2.06 Å.", "At a charge of +3 the defect can capture an electron from the conduction-band bottom, which frees 4.19 eV. The atoms then rearrange, by 22.0 amu^½ Å in mass-weighted distance, and give 2.27 eV to phonons, so the emission peaks at 1.92 eV. Of that relaxation, 0.38 eV is the correction for the cell's size, mostly for the ions' polarisation beyond it. The motion and its forces are only those within the cell. An atom moves by 1.5 Å or more, so that distance is too long if a like site lies nearer. By the forces that set off that motion, the phonons' mean energy is 71 meV, and so the Huang–Rhys factor is 32. That makes the band 0.95 eV wide at half its height in the cold, and 1.01 eV at 300 K. The two states' parabolas cross 0.41 eV up, which is the classical barrier to capture without light. Any error in HSE06's gap passes into these energies. This capture is at the level (+3/+2), 3.50 eV above the valence-band top and 4.19 eV below the conduction-band bottom. That isn't among the levels above, since the state at a charge of +3 misses being stable by 0.41 eV where it comes nearest. In that state, with one unpaired electron and 67% of the atoms' spin on one Si, two O and one Al, it has 4 O at 1.62 to 1.81 Å, and 2 Al atoms have moved 1.0 to 1.3 Å away from it. One pair of parabolas doesn't describe so long a move, so the phonons' energy, the Huang–Rhys factor and the barrier can't be trusted. In our tests in GaN, this method's emission peaks were 0.15 to 0.9 eV too low.", "At a charge of +2 at least one starting structure didn't settle, or rearranged the whole cell, and is left out.", "O₂ is taken as no richer than at 1000 K and 1 bar, and all else is at 0 K. With the Fermi level less than 2.34 eV above the valence-band top its energy is below zero, so it would form until it had pushed the Fermi level back.", "The size correction reaches 4.0 eV in the first supercell, so the energy at a charge of +4 and +3 is less sure. Each charge's spin was chosen at a k-point that splits degenerate levels, and in PBEsol unless another came close there, so a higher one may be the true one. Only its likeliest places were calculated, so a lower one may have been missed. Only the nearest neighbours are listed, so longer bonds may be left out. HSE06 often makes so wide a gap too narrow, by a few tenths of an eV or, in the widest, by over 2 eV, so levels may lie further from one edge or both than is given, and one just inside the true gap may be missed. The edges' error also passes into the formation energies of charged states, and of those with a shallow or localised carrier."]}, "run_times": {"this_property": ["Our DFT code, r²SCAN single point (32 atoms, 36 k-points): 6 s on 16 vCPUs (AMD EPYC).", "Our DFT code, HSE06 single point with band energies (32 atoms, 24 k-points, bands at 5 k-points): 2.2 min on 16 vCPUs (AMD EPYC).", "Our DFT code, r²SCAN single point with band energies (32 atoms, 72 k-points, bands at 4 k-points): 13 s on 16 vCPUs (AMD EPYC).", "Our DFT code, r²SCAN DFPT Γ-point phonons, permittivity and Born charges with their ground state (32 atoms, 36 k-points, further k-points of its own for the field's response): 88 s on 16 vCPUs (AMD EPYC).", "pydefect, finite-size charge corrections, 118 runs: 2 to 4 s each on 4 vCPUs, summing to 5.2 min.", "Our DFT code, r²SCAN single point, 8 runs (1 k-point): from 17 s (97 atoms, charged cell) to 3.3 min (97 atoms) on 4 vCPUs (Intel Xeon), summing to 9.2 min.", "Its runs, timed or not, include those on the perfect crystal, and any on an element, but not those behind its hull of competing phases."]}}